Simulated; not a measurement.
{"formula": "K3U4O12", "space_group": "R-3m", "property": "relaxed structure and formation energy", "method": {"name": "r²SCAN+U (U = 1 eV on uranium)", "program": "dft", "known_error": "On oxides and halides of Ce and uranium in our tests, it missed measured formation enthalpies by 0.04 eV per atom on average."}, "notes": ["A learned potential took the relaxation's first steps, and DFT finished it. No distortion of lower symmetry was looked for, except any that an order of spins or orbitals brings, so the crystal may be unstable against one.", "The values with spin–orbit coupling rest on a further run, with no atom moved and the spins started along c. All the others leave it out.", "The hull is built from a list of measured and predicted phases of these elements, in the same method. Most of those were relaxed by a learned potential and then loosely by DFT, which in a few left the potential's cell as it was.", "The energies of the metals with a U, and of O₂, F₂ and Cl₂, each have a shift that is fitted to measured formation enthalpies.", "A label such as U1 counts that element's sites, in the structure's order.", "The formation energy is relative to bcc K, uranium's fitted energy and O₂'s fitted energy.", "The moments on uranium are the spins alone, without the orbital moment, which opposes the spin and is usually as large or larger. The real moments on uranium, and their order, may be quite different, or they may vanish.", "Uranium has no stable isotope, so this crystal is radioactive.", "Its gap is called direct or indirect in the zone of the magnetic cell, which is twice as large as the crystal's primitive cell and folds its bands.", "The formation energy isn't corrected for spin–orbit coupling.", "In our tests on UO₂, CeO₂ and CeF₃, the gap in r²SCAN+U was about 1 to 3 eV too narrow (against the measured gaps in Chen and Kaltsoyannis, J. Phys. Chem. C 126, 11426, 2022; Lukens et al., Chemical Science, 2023; and Itoh et al., Journal of Luminescence, 2009).", "With spin–orbit coupling a gap in r²SCAN+U is usually too narrow, so it needn't be nearer the real one than the gap without.", "r²SCAN+U can choose the wrong magnetic order, or give one to a crystal that really has none.", "With a U, an order of the f orbitals can distort a crystal far more than it really does."], "caution": "Some of these results are doubtful; see the notes after them.", "values": {"formation_energy_eV_per_atom": -3.175, "energy_above_hull_meV_per_atom": 23, "band_gap_eV": 1.47, "gap_is_direct": true, "least_direct_gap_eV": 1.47, "density_g_per_cm3": 6.72, "volume_Å3_per_atom": 16.41, "magnetic_order": "antiferromagnetic", "kind_of_order_is_decided_in_this_method": true, "net_moment_μB_per_formula_unit": 0.0, "band_gap_with_spin_orbit_eV": 1.2, "dimensions_of_bonding": 3, "is_polar": false, "nearest_neighbours_Å": {"U–O": 2.08, "K–O": 2.95}, "neighbours": {"K": "12 O (2 at 2.95, 2 at 2.97 and 8 at 3.02 Å) [KO₁₂ cuboctahedron]", "U1": "6 O at 2.08 Å [UO₆ octahedron]", "U2": "6 O (4 at 2.14 and 2 at 2.19 Å) [UO₆ octahedron]", "O1": "2 U at 2.14 Å (176° apart) and 3 K (1 at 2.95 and 2 at 3.02 Å)", "O2": "2 U at 2.08 and 2.19 Å (177° apart) and 3 K (1 at 2.97 and 2 at 3.02 Å)"}, "shortest_distances_of_other_pairs_Å": {"K–U": 3.7}, "lowest_mixture_of_other_formulas": [{"formula": "K2U4O11", "space_group": "R-3c", "share_of_atoms": 0.447, "formation_energy_eV_per_atom": -3.32, "structure_is_by_analogy": true}, {"formula": "K2U2O7", "space_group": "P2_1", "share_of_atoms": 0.289, "formation_energy_eV_per_atom": -3.027, "structure_is_from": "the Materials Project"}, {"formula": "KUO3", "space_group": "Pm-3m", "share_of_atoms": 0.263, "formation_energy_eV_per_atom": -3.177, "structure_is_from": "the Materials Project"}], "energy_above_that_mixture_meV_per_atom": 23}, "structure": {"cell": {"a": 12.066, "c": 7.417}, "sites": [["K", "9d", 0.5, 0, 0.5], ["U", "3a", 0, 0, 0], ["U", "9e", 0.5, 0, 0], ["O", "18g", 0.2557, 0, 0.5], ["O", "18h", 0.0829, 0.9171, 0.1559]], "relaxed_in": "r²SCAN+U (U = 1 eV on uranium)", "before_relaxation": {"source": "a calculated one from the Alexandria database", "space_group": "Im-3m", "cell": {"a": 8.58}, "sites": [["K", "6b", 0, 0.5, 0.5], ["U", "8c", 0.25, 0.25, 0.25], ["O", "24h", 0, 0.2549, 0.2549]]}}, "notes_on_the_results": {"notes": ["The crystal's relaxation began in space group Im-3m with 19 atoms in the primitive cell, and didn't keep that symmetry.", "Through its 6 O, each U shares corners with 6 U (U–O–U 176 to 177°). That count leaves out K.", "No other structure of this formula was found to lie lower.", "Occupations of the f shells' natural orbitals, out of 1 for each spin, with U = 1 eV on uranium: U2, majority 1.00, 0.24 × 2, 0.19, 0.09, 0.08, 0.07 and minority 0.18, 0.17, 0.15, 0.08 × 2, 0.07, 0.00; U1, majority 0.29, 0.28 × 2, 0.14 × 3, 0.00 and minority 0.28, 0.27 × 2, 0.14 × 3, 0.00. These 5f orbitals are found without spin–orbit coupling, which would mix them, so the real states are combinations of them.", "The electrons with a U may settle in several states, and this is the lowest that a search found in this cell. The orbitals with a U have less symmetry than the starting structure, and the atoms were free to follow.", "Its band edges weren't searched for again with spin–orbit coupling, so its gap with that may be too wide."]}, "run_times": {"relaxation_and_ground_state": ["The learned potential PET-OMat, first guess at the structure, which DFT may not use (19 atoms): 11 s on 4 vCPUs (AMD EPYC).", "r²SCAN+U single point, 10 runs: from 30 s (19 atoms, 3×3×3 k-mesh, spin-polarised) to 2.6 min (38 atoms, 16 k-points, spin-polarised, light settings) on 4 vCPUs (Intel Xeon), summing to 11 min.", "r²SCAN+U single point, 7 runs (spin-polarised): from 14 s (38 atoms, 3×3×3 k-mesh, light settings) to 62 s (38 atoms, 54 k-points) on 16 vCPUs, summing to 3.8 min.", "r²SCAN+U search for the lowest filling of the orbitals, 3 runs (spin-polarised, light settings): from 35 s (38 atoms, 4 k-points) to 9.1 min (19 atoms, 2×2×2 k-mesh) on 4 vCPUs (Intel Xeon), summing to 19 min.", "r²SCAN+U relaxation, 2 runs (19 atoms, 4×4×4 k-mesh, spin-polarised): 66 s (6 steps) and 2.4 min (10 steps) on 16 vCPUs (AMD EPYC).", "r²SCAN+U single point with band energies, 3 runs (38 atoms, spin-polarised): from 38 s (3×3×3 k-mesh, bands at 10 k-points) to 43 s (54 k-points, bands at 15 k-points) on 16 vCPUs (AMD EPYC), summing to 2.1 min.", "r²SCAN+U+SOC single point with band energies (38 atoms, 3×3×3 k-mesh, bands at 10 k-points): 6.3 min on 16 vCPUs (AMD EPYC).", "Together these used 6.2 vCPU-hours."]}}